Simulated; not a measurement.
{"formula": "TiSn9O20", "space_group": "C2/m", "property": "point defect", "of": {"defect": "interstitial Sn"}, "method": {"name": "r²SCAN supercell at one k-point, searched from several starting structures in PBEsol, corrected for its size, and set against HSE06's band edges", "program": "VASP 6.6.1, with our DFT code for the band edges and the permittivity, and pydefect 0.10.1 for the correction", "known_error": "This sort of defect wasn't checked systematically, but donors' levels deeper than 0.1 eV were 0.4 eV from measured ones on average, and anion vacancies' 0.6 eV; formation energies were 0.5 eV off for Schottky and Frenkel pairs, nearly all in halides, and a like calculation of neutral oxygen vacancies was 0.8 eV off."}, "notes": ["Charges from +4 to 0 were calculated, in a supercell of 90 atoms whose images lie 10.0 Å apart. There, at one mean-value k-point, away from Γ, VASP relaxed 20 defect structures with PBEsol, and then, with r²SCAN, the best at each charge that the defect held. A relaxation stops, often at its first step in the second functional, once it is predicted to gain under 4 meV more in the first or 8 meV in the second, and that gain is counted. One that runs out of steps may have up to 50 meV left. The size correction (after Kumagai and Oba) uses a static permittivity of 12.7 to 17.0 by axis.", "But for a few atoms, the crystal's cell is nearly 5 copies of a smaller one. The smaller cell's bands and phonon branches are folded into this one's zone, so a gap may be direct, or a state or mode lie at Γ, only by that folding.", "The remaining notes are on the crystal's structure and ground state.", "The gap in r²SCAN is typically 20 to 30% too narrow, by our tests."], "caution": "Some of these results are doubtful; see the notes after them.", "values": {"host_band_gap_eV": 3.27, "stable_charges": [4, 3, 2, 1, 0], "further_charges_may_be_stable": true, "transition_levels": [{"charges": "+4/+3", "above_valence_band_eV": 2.23, "below_conduction_band_eV": 1.04, "kind": "electron localised at the defect"}, {"charges": "+3/+2", "above_valence_band_eV": null, "below_conduction_band_eV": null}, {"charges": "+2/+1", "above_valence_band_eV": 3.2, "below_conduction_band_eV": 0.07, "kind": "shallow donor"}, {"charges": "+1/0", "above_valence_band_eV": 3.25, "below_conduction_band_eV": 0.02, "kind": "shallow donor"}], "formation_energy_with_fermi_level_at_valence_band_top_eV": {"+4": -6.08, "+3": -3.85, "+2": -0.79, "+1": 2.41, "0": 5.66}, "formation_energy_with_fermi_level_in_mid_gap_eV": 0.46, "growth_for_these_energies": {"favours_the_defect": "most", "chemical_potentials_from_elements_at_0_K_eV": {"Sn": 0.0}, "in_equilibrium_with": ["the phases into which the crystal would decompose, in its place", "elemental Sn"]}, "opposite_growth": {"chemical_potentials_from_elements_at_0_K_eV": {"Sn": -3.41}, "in_equilibrium_with": ["the phases into which the crystal would decompose, in its place", "O₂ gas at 1000 K and 1 bar", "solid SnO₂ from the Materials Project"], "adds_to_formation_energy_eV": 3.41}, "unpaired_electrons": {"+4": 0, "+3": 1, "+2": 0}, "capture_of_a_carrier": {"charge_before": 3, "captures": "hole", "zero_phonon_line_eV": 2.23, "relaxation_energy_eV": 0.84, "mean_phonon_energy_meV": 76, "huang_rhys_factor": 11.1, "classical_barrier_to_nonradiative_capture_eV": 0.57, "emission_peak_if_radiative_eV": 1.39, "emission_width_at_300_K_eV": 0.63}}, "structure": {"cell": {"a": 14.379, "b": 6.705, "c": 7.425, "beta": 92.48}, "sites": [["Ti", "2a", 0, 0, 0], ["Sn", "2c", 0, 0, 0.5], ["Sn", "4i", 0.1976, 0, 0.1988], ["Sn", "4i", 0.1994, 0, 0.7015], ["Sn", "4i", 0.3992, 0, 0.4013], ["Sn", "4i", 0.4012, 0, 0.9022], ["O", "4g", 0, 0.2987, 0], ["O", "4i", 0.0565, 0, 0.2469], ["O", "4i", 0.1329, 0, 0.9428], ["O", "4i", 0.2599, 0, 0.4554], ["O", "4i", 0.338, 0, 0.1451], ["O", "4i", 0.4618, 0, 0.6567], ["O", "8j", 0.1009, 0.1946, 0.5952], ["O", "8j", 0.1999, 0.3056, 0.1976]], "relaxed_in": "r²SCAN", "starting_structure": "a calculated one from the Materials Project"}, "ground_state": {"method": "r²SCAN", "program": "our DFT code", "energy_above_hull_meV_per_atom": 11, "magnetic_order": "none"}, "notes_on_the_results": {"notes": ["Aligned by the mean electrostatic potential, HSE06's valence-band top lies 0.87 eV below r²SCAN's, and its conduction-band bottom 0.17 eV above r²SCAN's, whose gap is 2.23 eV with the supercell's settings. These values leave out spin–orbit coupling, which hardly changes the ground state's gap. Unless it is said below, a deep level stays put while those edges move, so its depth changes by that edge's shift.", "At the level (+4/+3) the electron is localised on a single Ti (one with 6 O neighbours). Its energy is taken from the orbital that it fills, in the distorted cell with that orbital empty, since r²SCAN would spread it out, and moves with the conduction-band bottom from r²SCAN to HSE06. The level (+3/+2) isn't settled, since if the localised electron comes out too deep, it comes out too near the conduction band. The crossing (+4/+2) doesn't depend on that, and lies 2.64 eV above the valence-band top. The level (+2/+1) is shallow: no deeper state of its electron was found by a search that began in PBEsol, and a hydrogen-like model with a calculated band mass of 0.27 free-electron masses binds it by roughly 0.069 eV. The level (+1/0) is shallow: no deeper state of its electron was found by a search that began in PBEsol, and a hydrogen-like model with a calculated band mass of 0.27 free-electron masses binds it by roughly 0.017 eV.", "At a charge of +2, it has 4 O at 1.98 to 2.11 Å, and one Sn atom has moved 1.3 Å away from it. At a charge of +4, it has 6 O at 1.95 to 2.12 Å. At a charge of +3 the defect has the localised electron. 85% of its orbital is on one Ti. The Ti's 6 bonds to O, of 1.78 to 2.47 Å, lengthen by between 0.00 and 0.10 Å.", "These energies put the crystal 11 meV per atom above its competing phases of other formulas, which is within the functional's error, so it is taken as level with them, which narrows the chemical potentials' range or fixes them.", "At a charge of +3 the defect can capture a hole from the valence-band top, which frees 2.23 eV. The atoms then move, by 1.7 amu^½ Å in mass-weighted distance, and give 0.84 eV to phonons, so the emission peaks at 1.39 eV. Of that relaxation, 0.30 eV is the correction for the cell's size, mostly for the ions' polarisation beyond it. The motion and its forces are only those within the cell. By the forces that set off that motion, the phonons' mean energy is 76 meV, and so the Huang–Rhys factor is 11. That makes the band 0.60 eV wide at half its height in the cold, and 0.63 eV at 300 K. The two states' parabolas cross 0.57 eV up, which is the classical barrier to capture without light. Any error in HSE06's gap passes into these energies. Stiff modes rule the phonons' mean energy, so the Huang–Rhys factor is a lower bound. The hole is taken from its band's edge, though by this method it first traps itself in this crystal, by 0.32 eV, which would lower the zero-phonon line by as much. In our tests in GaN, this method's emission peaks were 0.15 to 0.9 eV too low.", "No run was made at a negative charge, since the search stops where PBEsol shows no level of the defect's own for more electrons, so such a state isn't ruled out.", "These numbers aren't settled, and are only for information. Counted from the valence-band top, the runs put the level (+3/+2) at 3.06 eV.", "O₂ is taken as no richer than at 1000 K and 1 bar, and all else is at 0 K. With the Fermi level less than 1.52 eV above the valence-band top its energy is below zero, so it would form until it had pushed the Fermi level back.", "The size correction reaches 3.2 eV, so the energy at a charge of +4 is less sure. Only its likeliest places were calculated, so a lower one may have been missed. Only the nearest neighbours are listed, so longer bonds may be left out. In such a compound of Ti, HSE06's gap may be too wide as well as too narrow, and the levels' depths err with it. The edges' error also passes into the formation energies of charged states, and of those with a shallow or localised carrier."]}, "run_times": {"this_property": ["Our DFT code, r²SCAN single point (30 atoms, 36 k-points): 18 s on 4 vCPUs (Intel Xeon).", "Our DFT code, HSE06 single point (30 atoms, 36 k-points): 89 s on 16 vCPUs (AMD EPYC).", "Our DFT code, r²SCAN single point with band energies (30 atoms, 50 k-points, bands at 4 k-points): 29 s on 4 vCPUs (Intel Xeon Platinum 8488C).", "Our DFT code, r²SCAN DFPT Γ-point phonons, permittivity and Born charges with their ground state (30 atoms, 48 k-points, further k-points of its own for the field's response): 3.4 min on 16 vCPUs (AMD EPYC).", "pydefect, finite-size charge corrections, 23 runs: 2 to 4 s each on 4 vCPUs, summing to 68 s.", "Its runs, timed or not, include those on the perfect crystal, and any on an element, but not those behind its hull of competing phases."]}}